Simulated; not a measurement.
{"formula": "HfMo2", "space_group": "Fd-3m", "property": "electron–phonon coupling and superconductivity", "method": {"name": "Harmonic phonons and their coupling to the electrons by linear response in PBEsol, with spin–orbit coupling, and then the isotropic Eliashberg equations, with an assumed μ* of 0.13, the conventional value (arXiv:cond-mat/9604124), which we take at the phonons' root mean square energy", "program": "dft", "known_error": "In our tests on 11 heavy superconductors it gave 0.4 to 3.4 times the measured transition temperatures, and typically 0.8 times."}, "notes": ["The mesh of phonons stands for a supercell 13 Å wide. The electrons' smearing of 0.4 eV, with which the phonons were calculated, can hide a weak charge-density wave. For the sums over the Fermi surface, the phonons and their coupling were interpolated onto a much denser mesh.", "A transition temperature of zero means that none was found down to 0.1 K.", "It's in PBEsol since we don't run r²SCAN's linear response with spin–orbit coupling."], "caution": "Some of these results are doubtful; see the notes after them.", "structure": {"origin_choice": 2, "cell": {"a": 7.551}, "sites": [["Hf", "8a", 0.125, 0.125, 0.125], ["Mo", "16d", 0.5, 0.5, 0.5]], "relaxed_in": "r²SCAN", "starting_structure": "a measured one from the Crystallography Open Database"}, "values": {"electron_phonon_coupling_lambda": 0.28, "lambda_by_the_element_that_moves": {"Hf": 0.09, "Mo": 0.19}, "three_lowest_branches_share_of_lambda_percent": 19, "most_strongly_coupled_share_of_the_zone_that_gives_half_of_lambda_percent": 43, "superconducting_temperature_K": 0.0, "superconducting_temperature_at_other_mu_star_K": {"0.10": 0, "0.16": 0}, "superconducting_temperature_anisotropic_K": 0.0, "sommerfeld_coefficient_with_phonon_enhancement_mJ_per_K2_per_mol_of_formula_units": 4.5, "states_of_both_spins_at_fermi_level_per_eV_per_atom": 0.5, "plasma_energy_eV": 5.1, "root_mean_square_fermi_speed_1e6_m_per_s": 0.59, "coupling_weighted_logarithmic_mean_phonon_energy_meV": 18, "coupling_weighted_root_mean_square_phonon_energy_meV": 21, "lambda_times_mean_square_phonon_energy_meV2": 120, "phonon_energy_below_which_half_of_lambda_lies_meV": 22, "highest_phonon_energy_meV": 42}, "measured": ["Measured on HfMo2 (hP24 (Ni2Mn type), P63/mmc): superconducting temperature 0.05 K."], "ground_state": {"method": "r²SCAN", "program": "dft", "energy_above_hull_meV_per_atom": 0, "magnetic_order": "none"}, "notes_on_the_results": {"notes": ["The values aren't for the structure given, but for the one to which it relaxes again in PBEsol without spin–orbit coupling, where its volume is 2.2% smaller.", "With an eighth of the points on the mesh for the Fermi surface, λ comes out within 1%. The full mesh's density of states is within 3% of the converged one. The phonons' own mesh wasn't refined. At q = (0.5, 0.5, 0.5) in the reciprocal axes of the cell that is given, where a distortion would double the primitive cell, the phonons are merely interpolated, so an instability there could be missed."]}, "run_times": {"this_property": ["PBEsol single point, 2 runs (6 atoms): 4 s (5×5×5 k-mesh) and 6 s (1,024 k-points) on 4 vCPUs (AMD EPYC).", "PBEsol relaxation (6 atoms, 7×7×7 k-mesh, 5 steps): 7 s on 4 vCPUs (AMD EPYC).", "PBEsol+SOC DFPT electron–phonon coupling with its ground state, Boltzmann resistivity and Eliashberg equations (6 atoms, 432 k-points, 16-point q-mesh, 8,192-point fine k- and q-mesh): 31 min on 60 vCPUs (Intel Xeon).", "Together these used 31 vCPU-hours."]}}